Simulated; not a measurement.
{"fragment": "CH2NCHCH", "formula": "C3H4N", "face": "Ni₂Al₃(10-11)", "about": "Part of a network of reactions for the thermal atomic layer deposition of Ni2Al3 on itself. The slab was cut from the crystal at rev-vdW-DF2's lattice (a = 4.023, c = 4.895 Å), and is 8.5 Å thick, with its lowest 56% of atoms held and Al outermost. In rev-vdW-DF2 it had the lowest surface energy of 27 endings of 9 low-index faces that aren't polar, each in its smallest cell, at chemical potentials midway between those of the film's equilibria with its two neighbouring solids. In rev-vdW-DF2's tests of this slab with Cl, CO and an adatom, a finer k-mesh than the energies' moved an energy of adsorption by up to 0.01 eV (0.9%), a wider cell (where the site was the same) by 0.01 eV (0.9%), and more held layers by 0.04 eV (2.9%), where the percentages are of those energies' mean size.", "method": "Plane-wave PAW DFT. rev-vdW-DF2 made the structures and vibrations, from starts that learned potentials proposed, and r²SCAN+rVV10, optB88-vdW and RPBE are single points on those structures. optB88-vdW is close kin to rev-vdW-DF2, so their agreement shows little, and RPBE has no dispersion, so it binds large fragments too weakly. A star marks what is adsorbed. Each fragment is alone in its cell on a clean face, where a film that grows is crowded and rough. Energies are electronic, with no zero-point energy unless they say so. The slab is Al60Ni30, with its lowest 50 atoms held, in a cell of 1.21 nm² by 25 Å, with a dipole correction. Its k-mesh is 2×2 shifted for structures and 3×3 for energies, which are extrapolated from a Gaussian smearing of 0.2 eV. Each energy had a search for lower electronic states. rev-vdW-DF2's also tested for a magnet, and the other methods have spin only where it found one. Free molecules and solids were relaxed in rev-vdW-DF2 too, in cells and meshes of their own, and each method has one cutoff for them and the slab. Atoms count as bonded within 1.22 times the sum of their covalent radii plus 0.1 Å, and hollows of different stacking aren't told apart. Wavenumbers are with the slab held still, so by the reduced mass the stretch of a bond to one of its atoms is too low, by up to about half where that atom is much the lighter.", "search": "The learned potential PET-MAD relaxed 112 starts, which were made by docking it at random sites. It then tried 64 changes to the lowest. Another learned potential relaxed 144 more starts. DFT relaxed 5 of the proposed structures.", "known_errors": ["Against 9 binding energies of H, O and small molecules on Ru, Rh and Ir, derived from measurements, the mean absolute error was 0.33 eV (29% of the mean size) in rev-vdW-DF2, 0.49 (43%) in r²SCAN+rVV10, 0.33 (29%) in optB88-vdW and 0.29 (25%) in RPBE. In rev-vdW-DF2, all of them were too strong. RPBE's error is mostly that of NH₃ and two alkanes, which it binds too weakly or not at all. In rev-vdW-DF2, 7 differences between them of over 0.2 eV (0.61 on average) were 25% off, and 100% had the right sign. So rev-vdW-DF2 missed our pass mark (0.2 eV and 25%, with differences under 50% off and 85% right in sign). Trends between faces are barely tested. No measured case had a halogen, a precursor or a large ligand, or was on Mo or a compound.", "A random 75 early fragments were searched again, about three times as hard and from another seed. In rev-vdW-DF2 that found a state over 0.1 eV lower (3% of a mean formation energy) in 6 of them, by at most 0.8 eV. The larger ones among them had had about 50 to 65 starts on PET-MAD, where later ones have 112."], "first_starts_that_became_something_else_on_PET-MAD": {"cyclo[CH2CHCHN]*": 1}, "formation_energy_eV": {"reaction": "3 CH4(g) + NH3(g) → CH2NCHCH* + 5.5 H2(g)", "rev-vdW-DF2": 2.46, "r²SCAN+rVV10": 2.95, "optB88-vdW": 2.27, "RPBE": 3.64, "range": "1.37 eV, 48% of their mean size (0.68 eV without RPBE)", "signs": "agree"}, "in_rev-vdW-DF2": {"bonded": "C to 2 Al; N to 1 Al; C to 1 Al", "bonds_to_the_slab_Å": {"C1–Al(s)": [2.09, 2.11], "N5–Al(s)": [1.91], "C6–Al(s)": [2.11]}, "own_bonds_Å": {"C1–H2": 1.1, "C1–C3": 1.44, "C3–H4": 1.1, "C3–N5": 1.34, "N5–C6": 1.47, "C6–H7": 1.1, "C6–H8": 1.1}, "bader_charge_e": -2.26, "bader_charges_e": {"C1": -1.07, "H2": -0.0, "C3": 0.46, "H4": 0.03, "N5": -1.39, "C6": -0.27, "H7": -0.01, "H8": -0.01}, "work_function_eV": {"clean": 3.87, "with_it": 3.86}, "largest_move_of_a_slab_atom_Å": 0.65, "poses_and_their_eV_above_it_on_the_structures_mesh": [["C to 2 Al; N to 1 Al; C to 1 Al", 0.0], ["C to 2 Al; N to 2 Al; C to 1 Al", 0.16], ["C to 2 Al; N to 2 Al; C to 1 Al", 0.17], ["C to 2 Al; N to 1 Al; C to 1 Al", 0.17], ["C to 1 Al (×2); N to 2 Al", 0.21]], "structure_Å": "C1 0.00 0.00 1.79; H2 0.86 0.17 2.46; C3 -1.13 0.71 2.31; H4 -0.95 1.34 3.20; N5 -2.36 0.85 1.79; C6 -3.17 2.03 2.13; H7 -4.15 1.72 2.53; H8 -2.66 2.64 2.90; Al(s) 0.42 -1.47 0.36; Al(s) 0.00 1.19 0.04; Al(s) -2.86 0.14 0.08; Al(s) -3.48 3.05 0.31"}, "run_times": ["a search for a fragment's poses with the learned potential PET-MAD (98 atoms): 591 s on 16 vCPUs (AMD EPYC).", "relaxations with a learned potential, and not DFT (98 atoms): 24 s on one shared H100.", "rev-vdW-DF2 relaxation of a slab, 6 runs (90 to 98 atoms): 31 to 174 s each on 16 vCPUs (AMD EPYC).", "rev-vdW-DF2 single point on a slab, with a search for lower electronic states, 3 runs (90 to 98 atoms): 43 to 650 s each on 16 vCPUs (AMD EPYC, Intel Xeon).", "r²SCAN+rVV10 single point on a slab, with a search for lower electronic states, 2 runs (90 to 98 atoms): 112 to 135 s each on 16 vCPUs (AMD EPYC).", "optB88-vdW single point on a slab, with a search for lower electronic states, 2 runs (90 to 98 atoms): 32 to 39 s each on 16 vCPUs (AMD EPYC).", "RPBE single point on a slab, with a search for lower electronic states, 2 runs (90 to 98 atoms): 42 to 64 s each on 16 vCPUs (AMD EPYC, Intel Xeon).", "rev-vdW-DF2 force constants of an adsorbate by finite differences in the DFT code, 2 runs (98 atoms): 597 to 648 s each on 16 vCPUs (Intel Xeon)."]}